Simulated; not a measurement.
{"formula": "KReF6", "space_group": "R-3m", "property": "orbital make-up of the electronic states", "method": {"name": "r²SCAN, with Löwdin's projections of the states", "program": "our DFT code", "known_error": "In our tests on 61 crystals, our DFT code and VASP agreed within 0.05 eV on a centre and 1 point on a share nine times in ten, but another choice of orbitals often changes a share by 10 to 60% of itself, and typically moves a centre by 0.1 eV, or by 0.3 for an early metal's d and 0.7 for a metal's p."}, "notes": ["Our DFT code projects the states on free atoms' orbitals, made orthogonal by Löwdin's method, and our own script averages over energy, so counts and shares are approximate.", "A shell's centre is the mean energy of the middle 80% of its filled states, over all its element's atoms, and its marks are the means around their 10% and 90% points. Its count includes its share of the bonds, so a formally empty shell has one too.", "What a shell has below the lowest energy that is counted, as in the 2s bands of N, O and F, is left out, so its count can be short.", "Energies are from the valence-band top, and states are counted down to −12 eV, or −17 for K 3p. A shell may have gaps between its marks, so its centre is a mean and needn't be a level. Weight in a distant band can pull a mark far out, and the centre too.", "The shares of the highest filled and the lowest empty state are means over any states that are degenerate with them. Those within 0.3 eV can differ, since a flatter band nearby can outweigh that state.", "The rest of the states lies in shells that aren't named, such as most elements' outer s, or in no orbital, as between the atoms. Most metals' empty p shells aren't projected on, so their neighbours' counts and shares take in part of that weight.", "These states are calculated without spin–orbit coupling, which would split Re 5d.", "The remaining notes are on the crystal's structure and ground state.", "The magnetic orders were compared without spin–orbit coupling, which is strong on Re, and can change which is lowest.", "r²SCAN can choose the wrong magnetic order, or give one to a crystal that really has none."], "caution": "The crystal's structure or ground state is in some doubt; see the notes after the results.", "structure": {"cell": {"a": 7.534, "c": 7.429}, "sites": [["K", "3a", 0, 0, 0], ["Re", "3b", 0, 0, 0.5], ["F", "18h", 0.1161, 0.8839, 0.6523]], "relaxed_in": "r²SCAN", "starting_structure": "a calculated one from the Alexandria database"}, "values": {"filled_shells": {"K 3p": {"electrons_per_atom": 6.0, "centre_eV": -12.34, "lower_mark_eV": -12.4, "upper_mark_eV": -12.3}, "Re 5d": {"electrons_per_atom": 4.0, "centre_eV": -5.13, "lower_mark_eV": -7.7, "upper_mark_eV": -0.1}, "F 2p": {"electrons_per_atom": 5.5, "centre_eV": -5.2, "lower_mark_eV": -7.3, "upper_mark_eV": -4.0}}, "shares_within_0.3_eV_of_the_valence_band_top_percent": {"Re 5d": 62, "F 2p": 35, "the rest": 3}, "shares_within_0.3_eV_of_the_conduction_band_bottom_percent": {"Re 5d": 65, "F 2p": 32, "the rest": 3}, "shares_of_the_highest_filled_state_percent": {"Re 5d": 62, "F 2p": 37, "the rest": 1}, "shares_of_the_lowest_empty_state_percent": {"Re 5d": 66, "F 2p": 30, "the rest": 4}, "other_spins_edge_below_the_valence_band_top_eV": 3.5, "other_spins_edge_above_the_conduction_band_bottom_eV": 0.82, "top_and_bottom_have_opposite_spins": false}, "ground_state": {"method": "r²SCAN", "program": "our DFT code", "energy_above_hull_meV_per_atom": 0, "magnetic_order": "ferromagnetic", "kind_of_order_is_decided_in_this_method": false}, "notes_on_the_results": {"notes": ["The highest energy at which K 3p holds most of the states is −12.27 eV, and the next band begins 4.10 eV above that.", "The remaining notes are on the crystal's structure and ground state.", "The magnetic order is undecided, since the lowest states are too close to rank with confidence.", "A distortion to a lower symmetry strains the crystal by up to 2.2% and shifts atoms by up to 0.03 Å, which is averaged out in the structure that is given.", "Without a U, the gap in r²SCAN of a compound with moments on an open d shell can be several times too narrow."]}, "run_times": {"this_property": ["Our DFT code, r²SCAN single point with density of states (8 atoms, 6×6×6 k-mesh, 1,584-point k-mesh for the density of states, spin-polarised): 44 s on 16 vCPUs (Intel Xeon)."]}}